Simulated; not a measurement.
{"material": "amorphous SiO₂/largely crystalline HfO₂ with an oxide layer of 75% Ge and 25% Nb", "family": "dipole layers between amorphous silica and largely crystalline hafnia", "design": {"dopant": "Nb", "codopant": "Ge", "share": 75}, "added_cations_1e14_per_cm2": {"Ge": 5.44, "Nb": 1.81}, "method": "Learned potentials made this structure. NEP89 quenched the two films, and PET-MAD relaxed them, and then, with every mass set to 25 u, melted the middle of the stack at 5000 K, held it at 3200 K for 4.5 ps, cooled it to 1400 K in 9 ps and then to 100 K, and relaxed it. r²SCAN at 500 eV (PAW, Γ point, dipole correction) then relaxed it for up to 12 steps, towards 0.12 eV/Å. Atoms tagged 0 stayed where the potentials put them, and those tagged 2 moved as one body. The undoped stacks' and crystalline oxides' values were calculated beforehand in the DFT code, with the same PAW files. A threshold shift is the vacuum step of a blank, which is the same stack with a layer of HfO₂, less this stack's.", "check_against_measurements": "This method missed its check: for six elements, differences between mean shifts were 0.32 V off, where 0.25 was allowed and predicting no change gives 0.44. That supports a large change's direction, and not its size. The other quantities are unchecked. No measured shift was compared for Ge. No measured shift was compared for Nb.", "limits": "There is no silicon channel, gate metal or fixed charge, and the layer was put at the interface by hand. The potentials have no explicit long-range electrostatics. PET-MAD's energies favour large dipoles more than r²SCAN's do, so it probably exaggerates differences between layers. The slab's free faces can set its gap. The melt's height is fixed by an assumed volume for each oxide, which the added thickness mostly repeats.", "note": "This is one small glass. Its step scatters from glass to glass by 0.6 to 1.2 V, depending on the layer, so only the mean of many is a prediction. A state's shares are as the DFT code divides it among the atoms, and another division would give other shares.", "zero_of_the_shifts": "The blank only adds HfO₂ to HfO₂, which should shift nothing, yet its vacuum step lies 0.26 ± 0.05 V from that of the stack with no layer, for an unknown cause. So the zero of these shifts is unsure by about that much, and those from the blank were mostly more negative than the measured ones. This layer's mean shift is negative from the blank and positive from the stack with no layer, so the calculation doesn't show which way it moves a threshold.", "threshold_shift_of_all_cells_V": {"mean": -0.084, "standard_error": 0.078, "cells": 128, "mean_from_the_stack_with_no_layer": 0.18}, "r2SCAN": {"vacuum_step_hafnia_less_silica_eV": -1.397, "slab_gap_eV": 3.498, "highest_filled_state_shares": {"Si": 0.01, "O": 0.96, "Hf": 0.02, "Ge": 0.01, "Nb": 0.0}, "lowest_empty_state_shares": {"Si": 0.0, "O": 0.31, "Hf": 0.08, "Ge": 0.01, "Nb": 0.6}, "threshold_shift_V": -0.229, "largest_force_left_eV_per_angstrom": 0.12, "dopants": {"Ge": {"effective_coordination_number": 3.92, "oxygen_bond_angstrom": 1.75, "share_of_its_oxygens_on_Si": 0.36, "share_of_its_oxygens_on_Hf": 0.45}, "Nb": {"effective_coordination_number": 4.32, "oxygen_bond_angstrom": 1.896, "share_of_its_oxygens_on_Si": 0.11, "share_of_its_oxygens_on_Hf": 0.67}}, "Si_O_Si_bridges": 42, "oxygens_on_one_Si": 12, "O_O_bonds": 0}, "structure_from_the_learned_potentials": {"cell_angstrom": [10.5, 10.5, 29.0], "elements": "Si Si O O Si O O Si O Si Si Si O O O O Si Si O O O O Si O O O O O Si O Si O O O O O Si O Si O Si O O O O O O O O O Si O Si Si Si Si O Si O O O O O Si Si O O O O O O Si O O O O O O Hf O O O O O Hf O O Hf O Hf O O Hf O O O Hf Hf O Hf Hf O O Hf O O O O Hf Hf O Hf Hf Hf O O O O Hf O O O O O O O Hf O Hf Hf O O Hf O O O O Hf Hf Hf O Hf O O O O Ge O O O Ge O O Ge O Ge Nb O Nb O Ge O Ge O O O O O O", "tags": "1001111011100101110100101010010110101001110001111110100011100001001110101122122121122222211111211212222112122221212111122211111121222121212111221111111111111111111111111", "positions_angstrom": [[8.04, 2.109, 11.397], [10.06, 7.42, 6.16], [2.42, 7.739, 7.299], [3.659, 8.179, 9.646], [1.297, 10.009, 14.64], [0.598, 3.473, 9.318], [4.854, 4.206, 9.57], [6.4, 3.985, 6.707], [5.529, 0.236, 10.527], [2.969, 2.973, 12.477], [7.682, 0.396, 14.012], [7.18, 6.887, 5.854], [9.618, 8.591, 7.212], [4.09, 1.83, 12.178], [2.889, 2.609, 8.223], [0.856, 9.944, 10.225], [0.363, 3.515, 10.925], [6.565, 4.252, 9.511], [6.654, 5.325, 5.764], [7.346, 7.309, 12.26], [2.307, 5.9, 5.503], [6.117, 7.909, 5.124], [4.329, 5.7, 12.766], [0.992, 3.598, 6.697], [3.434, 4.482, 12.2], [8.722, 7.001, 5.295], [9.892, 8.334, 11.531], [6.251, 1.048, 8.271], [8.091, 9.01, 7.577], [3.889, 6.24, 14.195], [3.432, 8.661, 8.149], [2.868, 0.947, 10.189], [4.29, 4.257, 15.947], [0.709, 1.144, 8.144], [7.005, 3.067, 10.563], [4.889, 4.062, 7.276], [7.168, 5.706, 11.988], [2.571, 5.163, 7.978], [4.986, 8.916, 5.749], [1.898, 7.92, 11.615], [1.756, 0.3, 9.186], [1.022, 9.983, 13.026], [0.806, 8.001, 5.256], [0.138, 6.085, 6.921], [6.625, 2.439, 6.126], [6.309, 10.231, 14.57], [8.057, 0.807, 10.45], [9.534, 2.712, 11.379], [8.464, 0.723, 15.427], [7.068, 5.554, 10.357], [3.453, 8.161, 11.246], [2.778, 10.134, 8.142], [0.799, 9.11, 11.628], [1.266, 2.675, 8.032], [3.678, 4.028, 8.343], [6.469, 0.862, 6.646], [4.335, 6.934, 11.726], [4.083, 0.549, 11.179], [7.601, 1.626, 12.92], [7.447, 4.266, 7.906], [7.717, 10.283, 6.59], [4.834, 8.659, 7.355], [3.55, 8.438, 5.062], [6.828, 0.242, 9.57], [1.484, 5.181, 6.752], [7.299, 7.582, 7.34], [1.596, 2.763, 11.648], [7.547, 9.383, 9.051], [8.54, 9.724, 13.315], [5.354, 0.035, 5.721], [3.773, 9.619, 11.89], [2.321, 7.546, 5.684], [1.481, 1.001, 15.508], [7.722, 5.991, 18.158], [3.645, 4.351, 23.887], [6.09, 7.846, 23.935], [7.762, 0.819, 20.28], [6.41, 6.094, 22.122], [7.527, 0.846, 22.402], [5.121, 8.164, 15.98], [3.689, 6.09, 21.926], [3.107, 8.182, 18.05], [2.465, 7.916, 20.331], [8.944, 9.593, 21.926], [7.528, 4.345, 22.408], [8.898, 7.846, 23.883], [3.644, 0.846, 23.878], [2.279, 7.843, 22.404], [6.085, 0.841, 23.927], [8.501, 2.671, 16.317], [4.834, 4.544, 20.12], [5.072, 5.966, 17.986], [9.937, 9.81, 20.061], [10.178, 4.341, 19.334], [8.892, 0.848, 23.879], [5.862, 5.158, 12.746], [1.235, 7.679, 18.48], [10.192, 6.093, 23.512], [10.41, 7.686, 20.079], [2.279, 4.345, 22.409], [4.944, 9.592, 23.506], [6.409, 2.596, 22.12], [1.164, 9.594, 22.124], [8.95, 6.296, 19.816], [6.662, 2.788, 15.69], [6.089, 4.341, 23.938], [6.278, 10.082, 17.58], [8.938, 2.599, 21.926], [4.941, 6.092, 23.514], [2.275, 0.846, 22.407], [3.688, 2.602, 21.928], [6.286, 4.467, 18.784], [7.53, 7.843, 22.408], [3.944, 2.23, 19.836], [1.16, 6.093, 22.117], [0.576, 9.589, 18.293], [9.488, 1.472, 17.661], [7.672, 7.791, 20.316], [8.99, 2.452, 19.685], [8.896, 4.351, 23.884], [3.692, 9.591, 21.922], [1.158, 2.594, 22.117], [5.11, 0.468, 19.891], [4.332, 1.374, 15.614], [2.32, 3.437, 19.811], [1.363, 3.588, 17.034], [9.492, 10.041, 16.897], [10.095, 6.907, 17.516], [10.191, 9.593, 23.513], [3.993, 6.505, 19.619], [0.84, 7.842, 23.934], [0.835, 0.846, 23.936], [4.941, 2.594, 23.513], [2.14, 5.792, 18.71], [0.839, 4.342, 23.934], [2.596, 0.795, 20.361], [3.648, 7.844, 23.876], [3.527, 9.629, 19.555], [10.19, 2.594, 23.511], [4.932, 6.205, 15.882], [7.738, 4.459, 20.304], [6.666, 9.647, 19.483], [6.415, 9.592, 22.114], [8.938, 6.096, 21.926], [6.868, 6.06, 15.576], [8.383, 4.86, 12.698], [8.767, 8.11, 12.821], [10.423, 1.173, 20.138], [9.126, 4.663, 16.134], [8.582, 9.491, 18.65], [10.024, 5.397, 13.062], [2.586, 2.842, 14.044], [3.204, 0.477, 17.953], [1.31, 4.234, 18.674], [7.714, 3.116, 18.168], [6.421, 9.248, 16.05], [8.522, 6.357, 16.458], [2.793, 9.509, 15.126], [1.136, 3.237, 15.167], [9.607, 6.942, 13.896], [5.054, 2.777, 16.322], [5.046, 2.841, 18.138], [3.088, 0.358, 16.247], [8.081, 8.497, 16.171], [0.707, 4.839, 14.224], [5.101, 8.253, 19.788], [0.266, 5.056, 11.495], [10.019, 2.584, 14.813], [0.151, 9.26, 15.458]]}, "structure_after_r2SCAN": {"cell_angstrom": [10.5, 10.5, 29.0], "elements": "Si Si O O Si O O Si O Si Si Si O O O O Si Si O O O O Si O O O O O Si O Si O O O O O Si O Si O Si O O O O O O O O O Si O Si Si Si Si O Si O O O O O Si Si O O O O O O Si O O O O O O Hf O O O O O Hf O O Hf O Hf O O Hf O O O Hf Hf O Hf Hf O O Hf O O O O Hf Hf O Hf Hf Hf O O O O Hf O O O O O O O Hf O Hf Hf O O Hf O O O O Hf Hf Hf O Hf O O O O Ge O O O Ge O O Ge O Ge Nb O Nb O Ge O Ge O O O O O O", "tags": "1001111011100101110100101010010110101001110001111110100011100001001110101122122121122222211111211212222112122221212111122211111121222121212111221111111111111111111111111", "positions_angstrom": [[7.977, 2.157, 11.294], [10.06, 7.42, 6.16], [2.42, 7.739, 7.299], [3.634, 8.209, 9.643], [1.045, 10.024, 14.435], [0.571, 3.502, 9.278], [4.827, 4.256, 9.554], [6.4, 3.985, 6.707], [5.477, 0.216, 10.512], [2.872, 2.941, 12.389], [7.495, 0.43, 13.783], [7.18, 6.887, 5.854], [9.618, 8.591, 7.212], [3.997, 1.784, 12.168], [2.889, 2.609, 8.223], [0.75, 9.819, 10.071], [0.302, 3.545, 10.876], [6.531, 4.3, 9.463], [6.654, 5.325, 5.764], [7.18, 7.346, 12.239], [2.307, 5.9, 5.503], [6.117, 7.909, 5.124], [4.212, 5.626, 12.6], [0.992, 3.598, 6.697], [3.368, 4.406, 11.974], [8.722, 7.001, 5.295], [9.787, 8.198, 11.444], [6.251, 1.048, 8.271], [8.091, 9.01, 7.577], [3.627, 6.165, 13.973], [3.432, 8.661, 8.149], [2.767, 0.854, 10.23], [4.056, 4.29, 15.799], [0.709, 1.144, 8.144], [6.948, 3.095, 10.471], [4.889, 4.062, 7.276], [7.05, 5.745, 11.934], [2.571, 5.163, 7.978], [4.986, 8.916, 5.749], [1.832, 7.892, 11.555], [1.705, 0.25, 9.157], [0.827, 9.982, 12.822], [0.806, 8.001, 5.256], [0.138, 6.085, 6.921], [6.625, 2.439, 6.126], [6.111, 10.236, 14.248], [8.026, 0.828, 10.392], [9.456, 2.77, 11.302], [8.212, 0.772, 15.215], [7.01, 5.608, 10.303], [3.396, 8.143, 11.231], [2.778, 10.134, 8.142], [0.676, 9.021, 11.486], [1.266, 2.675, 8.032], [3.678, 4.028, 8.343], [6.469, 0.862, 6.646], [4.283, 6.888, 11.607], [4.026, 0.494, 11.186], [7.456, 1.716, 12.785], [7.447, 4.266, 7.906], [7.717, 10.283, 6.59], [4.834, 8.659, 7.355], [3.55, 8.438, 5.062], [6.788, 0.223, 9.563], [1.484, 5.181, 6.752], [7.299, 7.582, 7.34], [1.488, 2.713, 11.586], [7.515, 9.368, 9.046], [8.408, 9.815, 13.051], [5.354, 0.035, 5.721], [3.746, 9.57, 11.918], [2.321, 7.546, 5.684], [1.268, 1.028, 15.239], [7.417, 6.039, 17.856], [3.294, 4.412, 23.582], [5.74, 7.907, 23.63], [7.401, 0.909, 19.977], [6.059, 6.155, 21.818], [7.176, 0.907, 22.098], [4.833, 8.226, 15.636], [3.338, 6.152, 21.621], [2.81, 8.22, 17.768], [2.131, 7.983, 20.028], [8.593, 9.654, 21.621], [7.177, 4.406, 22.104], [8.547, 7.907, 23.578], [3.293, 0.908, 23.573], [1.928, 7.904, 22.099], [5.734, 0.902, 23.622], [8.235, 2.749, 16.031], [4.536, 4.589, 19.824], [4.793, 6.072, 17.751], [9.665, 9.845, 19.816], [9.864, 4.412, 19.084], [8.541, 0.909, 23.574], [5.756, 5.126, 12.66], [0.923, 7.728, 18.204], [9.841, 6.154, 23.207], [10.105, 7.731, 19.81], [1.928, 4.406, 22.104], [4.593, 9.653, 23.201], [6.058, 2.657, 21.815], [0.813, 9.655, 21.82], [8.63, 6.358, 19.501], [6.397, 2.835, 15.395], [5.738, 4.402, 23.633], [5.964, 10.112, 17.281], [8.587, 2.66, 21.621], [4.59, 6.153, 23.209], [1.924, 0.907, 22.102], [3.338, 2.663, 21.623], [5.979, 4.519, 18.484], [7.179, 7.904, 22.103], [3.63, 2.293, 19.561], [0.809, 6.154, 21.812], [0.303, 9.656, 18.05], [9.224, 1.558, 17.405], [7.348, 7.861, 20.006], [8.665, 2.498, 19.396], [8.545, 4.412, 23.579], [3.341, 9.652, 21.617], [0.808, 2.655, 21.812], [4.784, 0.53, 19.609], [4.146, 1.331, 15.376], [2.019, 3.575, 19.65], [1.089, 3.558, 16.884], [9.224, 10.127, 16.681], [9.754, 6.935, 17.309], [9.84, 9.654, 23.208], [3.684, 6.568, 19.354], [0.49, 7.903, 23.629], [0.484, 0.907, 23.631], [4.59, 2.655, 23.208], [1.842, 5.854, 18.394], [0.488, 4.403, 23.629], [2.262, 0.873, 20.056], [3.297, 7.906, 23.572], [3.206, 9.692, 19.278], [9.839, 2.656, 23.206], [4.616, 6.268, 15.679], [7.406, 4.52, 20.001], [6.349, 9.715, 19.194], [6.064, 9.654, 21.81], [8.587, 6.157, 21.621], [6.548, 6.104, 15.35], [8.289, 4.92, 12.62], [8.623, 8.153, 12.732], [10.085, 1.218, 19.887], [8.832, 4.731, 15.818], [8.292, 9.585, 18.396], [9.918, 5.463, 12.99], [2.469, 2.941, 13.952], [2.896, 0.543, 17.69], [1.008, 4.303, 18.47], [7.433, 3.189, 17.859], [6.145, 9.288, 15.748], [8.226, 6.426, 16.154], [2.515, 9.485, 14.942], [0.938, 3.249, 15.01], [9.426, 6.991, 13.851], [4.808, 2.779, 16.069], [4.785, 2.839, 17.884], [2.858, 0.367, 15.996], [7.798, 8.548, 15.892], [0.584, 4.922, 14.166], [4.773, 8.322, 19.521], [0.212, 5.079, 11.456], [9.822, 2.642, 14.57], [-0.136, 9.317, 15.234]]}, "run_times": ["melt and quench of 2 cells with the learned potential PET-MAD, 64 runs (169 atoms): 3,325 to 6,371 s each on 4 vCPUs (AMD EPYC, Intel Xeon).", "r²SCAN relaxation, 128 runs (169 atoms): 109 to 1,990 s each on 16 vCPUs (AMD EPYC, Intel Xeon).", "HSE06 single point, 4 runs (169 atoms): 419 to 728 s each on 16 vCPUs (AMD EPYC, Intel Xeon)."]}